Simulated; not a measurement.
{"formula": "MoRh2Pt", "space_group": "Ama2", "property": "relaxed structure and formation energy", "method": {"name": "r²SCAN", "program": "dft", "known_error": "On alloys and other crystals with few anions or none in our tests, it missed measured formation enthalpies by 0.05 eV per atom and volumes by 1.5% on average. Its competing phases and elements may have used any of our builds. Put on one zero, their energies agreed within 0.13 meV per atom in nine of ten, but about one magnetic run in fifty ended in another state."}, "notes": ["A learned potential took the relaxation's first steps, and DFT finished it. No distortion of lower symmetry was looked for, except any that an order of spins or orbitals brings, so the crystal may be unstable against one.", "The values with spin–orbit coupling rest on a further run, with no atom moved. All the others leave it out.", "The hull is built from a list of measured and predicted phases of these elements, in the same method. Most of those were relaxed by a learned potential and then loosely by DFT, which in a few left the potential's cell as it was.", "In our tests the cohesive energies of 22 transition metals missed by 0.4 eV per atom on average, and a compound carries its elements' errors in proportion.", "The states at the Fermi level are averaged over about 0.1 eV.", "A label such as Rh1 counts that element's sites, in the structure's order.", "The formation energy is relative to bcc Mo, fcc Rh and fcc Pt.", "Our list of phases has no other structure of this formula, so none was compared."], "structure": {"cell": {"a": 4.397, "b": 9.556, "c": 5.487}, "sites": [["Mo", "4b", 0.25, 0.1684, 0], ["Rh", "4b", 0.25, 0.1681, 0.4922], ["Rh", "4b", 0.25, 0.4182, 0.7469], ["Pt", "4b", 0.25, 0.4145, 0.2496]], "relaxed_in": "r²SCAN", "before_relaxation": {"source": "a calculated one from the Open Quantum Materials Database", "space_group": "Ama2", "cell": {"a": 4.416, "b": 9.605, "c": 5.527}, "sites": [["Mo", "4b", 0.25, 0.168, 0], ["Rh", "4b", 0.25, 0.1682, 0.4924], ["Rh", "4b", 0.25, 0.418, 0.7467], ["Pt", "4b", 0.25, 0.4143, 0.2496]]}}, "values": {"formation_energy_eV_per_atom": -0.263, "energy_above_hull_meV_per_atom": 26, "cohesive_energy_eV_per_atom": 5.81, "band_gap_eV": 0.0, "states_at_fermi_level_per_eV_per_atom": 0.86, "unenhanced_sommerfeld_coefficient_mJ_per_K2_per_mol_of_atoms": 2.03, "density_g_per_cm3": 14.32, "volume_Å3_per_atom": 14.41, "magnetic_order": "none", "formation_energy_with_spin_orbit_eV_per_atom": -0.262, "band_gap_with_spin_orbit_eV": 0.0, "states_at_fermi_level_with_spin_orbit_per_eV_per_atom": 0.86, "dimensions_of_bonding": 3, "is_polar": true, "nearest_neighbours_Å": {"Mo–Rh": 2.7, "Rh–Pt": 2.7, "Rh–Rh": 2.7}, "neighbours": {"Mo": "8 Rh at 2.70 to 2.79 Å and 4 Pt (2 at 2.71, 1 at 2.72 and 1 at 2.79 Å) [anticuboctahedron]", "Rh1": "4 Mo (3 at 2.70 and 1 at 2.79 Å), 4 Pt (1 at 2.70, 2 at 2.73 and 1 at 2.81 Å) and 4 Rh (2 at 2.71, 1 at 2.74 and 1 at 2.77 Å) [anticuboctahedron]", "Rh2": "6 Rh at 2.70 to 2.77 Å, 4 Mo (2 at 2.71, 1 at 2.75 and 1 at 2.76 Å) and 2 Pt at 2.73 and 2.76 Å [anticuboctahedron]", "Pt": "6 Rh at 2.70 to 2.81 Å, 4 Mo (2 at 2.71, 1 at 2.72 and 1 at 2.79 Å) and 2 Pt at 2.74 Å [anticuboctahedron]"}, "shortest_distances_of_other_pairs_Å": {"Mo–Mo": 3.85}, "lowest_mixture_of_other_formulas": [{"formula": "MoRh3", "space_group": "P6_3/mmc", "share_of_atoms": 0.5, "formation_energy_eV_per_atom": -0.262, "structure_is_from": "the Materials Project"}, {"formula": "MoPt2", "space_group": "Immm", "share_of_atoms": 0.312, "formation_energy_eV_per_atom": -0.387, "structure_is_from": "the Materials Project"}, {"formula": "MoRh6Pt2", "space_group": "Fmm2", "share_of_atoms": 0.188, "formation_energy_eV_per_atom": -0.197, "structure_is_from": "our own calculations"}], "energy_above_that_mixture_meV_per_atom": 26}, "notes_on_the_results": {"notes": ["No lower state came from starting with parallel or opposed spins."]}, "run_times": {"relaxation_and_ground_state": ["The learned potential PET-MAD, first guess at the structure, which DFT may not use (8 atoms): 10 s on 4 vCPUs (Intel Xeon).", "r²SCAN single point, 19 runs: from 15 s (8 atoms, 256 k-points, light settings) to 52 s (16 atoms, 128 k-points, spin-polarised, light settings) on 4 vCPUs (AMD EPYC), summing to 9.4 min.", "r²SCAN relaxation, 2 runs (8 atoms): 9 s (336 k-points, 5 steps) and 15 s (768 k-points, 3 steps) on 16 vCPUs (AMD EPYC).", "r²SCAN single point with band energies (8 atoms, 360 k-points, bands at 311 k-points): 15 s on 16 vCPUs (AMD EPYC).", "r²SCAN single point with density of states (8 atoms, 189 k-points, 1,512-point k-mesh for the density of states): 11 s on 16 vCPUs (AMD EPYC).", "r²SCAN+SOC single point with density of states (8 atoms, 189 k-points, 1,512-point k-mesh for the density of states): 34 s on 16 vCPUs (AMD EPYC).", "Together these used 61 vCPU-minutes."]}}